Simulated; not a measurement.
{"formula": "IrO(Se2O5)(SeO3)", "space_group": "Cc", "property": "band gap", "method": {"name": "HSE06, without phonons or spin–orbit coupling", "program": "The DFT code (and the DFT code for the ground state's spin–orbit coupling)", "known_error": "In our one test on a magnet of a 4d or 5d metal HSE06's gap was about 2 eV wider than the measured one, and in 44 magnetic insulators of 3d metals it missed by 0.7 eV on average."}, "notes": ["The least direct gap is taken within one spin.", "HSE06's band edges were sought on its k-mesh, at points where the ground state's bands lie at or near their edges, and where its own levels pointed to a narrower gap. So a place that symmetry doesn't fix is usually taken from those bands, and is only rough.", "HSE06 with spin–orbit coupling isn't set up here for magnets.", "Spin–orbit coupling, which is left out, may change this gap.", "An atomic sphere holds only a third to three quarters of a 4d or 5d ion's spin.", "Coordinates of k are in the reciprocal axes of the conventional cell.", "The remaining notes are on the crystal's structure and ground state.", "The ground state's two gaps alone don't show whether spin–orbit coupling has inverted the bands.", "The magnetic orders were compared without spin–orbit coupling, which is strong on Ir, and can change which is lowest.", "r²SCAN+rVV10 can choose the wrong magnetic order, or give one to a crystal that really has none."], "caution": "Some of these results are doubtful; see the notes after them.", "structure": {"cell": {"a": 13.622, "b": 6.416, "c": 9.042, "beta": 115.46}, "sites": [["Ir", "4a", 0, 0.2416, 0], ["Se", "4a", 0.1087, 0.1571, 0.3972], ["Se", "4a", 0.2632, 0.4385, 0.8318], ["Se", "4a", 0.3858, 0.0983, 0.1251], ["O", "4a", 0.0378, 0.0549, 0.4987], ["O", "4a", 0.1353, 0.3282, 0.0921], ["O", "4a", 0.1847, 0.0262, 0.8783], ["O", "4a", 0.2873, 0.2914, 0.7071], ["O", "4a", 0.3465, 0.3467, 0.0422], ["O", "4a", 0.3459, 0.3366, 0.3687], ["O", "4a", 0.4425, 0.0277, 0.9946], ["O", "4a", 0.4907, 0.3094, 0.7025], ["O", "4a", 0.5022, 0.1919, 0.2829]], "relaxed_in": "r²SCAN+rVV10", "starting_structure": "a calculated one from the Alexandria database"}, "values": {"band_gap_eV": 0.98, "gap_type": "indirect", "valence_top_at": "near k = (0.04, 0.38, −0.3)", "conduction_bottom_at": "zone-boundary point k = (1, 0, 0)", "least_direct_gap_eV": 1.05, "least_direct_gap_at": "near k = (0.81, 0.22, −0.69)", "band_gap_with_spin_orbit_eV": null, "sizes_of_the_largest_moments_within_atomic_spheres_μB": {"O": 0.63, "Ir": 0.29}}, "ground_state": {"method": "r²SCAN+rVV10", "program": "The DFT code, and the DFT code for spin–orbit coupling, in r²SCAN's locally collinear form", "energy_above_hull_meV_per_atom": 110, "band_gap_eV": 0.11, "band_gap_with_spin_orbit_eV": 0.16, "magnetic_order": "ferromagnetic"}, "notes_on_the_results": {"notes": ["Both edges belong to the majority spin.", "HSE06 can hold up moments and open a false gap in a compound of a 4d or 5d metal that is really a metal, as many ruthenates and molybdates are.", "The remaining notes are on the crystal's structure and ground state.", "Spin–orbit coupling takes the ground state's largest spin moment from 0.51 to 0.34 μB.", "The two runs' gaps are 0.16 eV with the coupling and 0.11 eV without it. The gap with the coupling is given as it stands, so its difference from the ground state's own gap includes the change of PAW data. The run with the coupling was started afresh, and also from larger moments. The starts ended within 0.1 meV per atom of each other, and the first is given. The spins' common axis was held where it started, and another may be lower in energy.", "With spin–orbit coupling, Ir's spin density can point many ways within each atom, and r²SCAN has no unique form for that. The run with it takes the locally collinear form, which follows the spin's direction at each point. The gap and Ir's spin can depend strongly on that choice, and on the code. The projected form, which is the DFT code's default and takes only the spin along one axis, tends to give narrower gaps, and the multicollinear form wider ones. None is known to be the most accurate."]}, "run_times": {"this_property": ["HSE06 single point with band energies, 3 runs (26 atoms, 30 k-points, spin-polarised): from 2.5 min (bands at 14 k-points) to 2.7 min (bands at 10 k-points) on 16 vCPUs (AMD EPYC), summing to 7.9 min.", "PBEsol+U single point, 6 runs (26 atoms, 12 k-points, spin-polarised): 19 to 27 s each on 4 vCPUs (AMD EPYC), summing to 2.1 min.", "PBEsol+U search for the lowest filling of the orbitals (26 atoms, 12 k-points, spin-polarised, light settings): 2.0 min on 4 vCPUs (AMD EPYC).", "Together these used 2.4 vCPU-hours."]}}